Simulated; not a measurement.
{"formula": "YAuIn", "space_group": "P6_3/mmc", "property": "plasma frequency and Fermi velocity", "method": {"name": "r²SCAN", "program": "The DFT code and BoltzTraP2 26.3.1", "known_error": "In our tests on 28 metals, its plasma frequencies missed the measured ones by 13% in the median and were mostly too high, most of all in the magnets Fe and FeSn, at 1.7 and 2.6 times the measured."}, "notes": ["BoltzTraP2 interpolated the bands from 770 irreducible k-points. The sums over the Fermi surface are at 300 K, without spin–orbit coupling. The plasma frequency is Drude's, unscreened. All electrons are taken to have one mean free path λ, which isn't calculated. Correlations that make electrons heavier are left out."], "values": {"plasma_frequency_eV": 5.64, "rms_fermi_velocity_1e5_m_per_s": 7.96, "resistivity_times_mean_free_path_1e-16_ohm_m2": 12.7, "lowest_plasma_frequency_eV": 5.03, "highest_plasma_frequency_eV": 6.71, "resistivity_times_mean_free_path_along_best_axis_1e-16_ohm_m2": 9.15, "resistivity_times_mean_free_path_along_worst_axis_1e-16_ohm_m2": 15.8}, "structure": {"cell": {"a": 5.046, "c": 6.218}, "sites": [["Y", "2c", "1/3", "2/3", 0.25], ["Au", "2d", "1/3", "2/3", 0.75], ["In", "2a", 0, 0, 0]], "relaxed_in": "r²SCAN", "starting_structure": "a calculated one from the Alexandria database"}, "ground_state": {"method": "r²SCAN", "program": "dft", "energy_above_hull_meV_per_atom": 79, "magnetic_order": "none"}, "notes_on_the_results": {"notes": ["The plasma frequency is 5.03 eV in the ab plane and 6.71 along c, with a root mean square of 5.64. On their own k-mesh, these sums have 0.44 states per eV and atom at the Fermi level.", "The resistivity times λ is 15.8 × 10⁻¹⁶ Ω m² in the ab plane and 9.15 along c, with a harmonic mean of 12.7.", "The remaining notes are on the crystal's structure and ground state.", "The crystal lies 79 meV per atom above another structure of this formula, a measured one (COD 1510198) in space group P-62m."]}, "run_times": {"this_property": ["r²SCAN single point with band energies, 2 runs (6 atoms, 448 k-points): 18 s (bands at 126 k-points) and 23 s (bands at 60 k-points) on 4 vCPUs (Intel Xeon).", "r²SCAN single point with band energies, 5 runs (6 atoms, 448 k-points): from 7 s (bands at 320 k-points) to 14 s (bands at 770 k-points) on 16 vCPUs, summing to 52 s.", "BoltzTraP2, band interpolation and Boltzmann transport, 4 runs (6 atoms): from 9 s (3 bands, 60 irreducible k-points) to 12 s (4 bands, 770 irreducible k-points) on 4 vCPUs (AMD EPYC), summing to 40 s.", "Together these used 19 vCPU-minutes."]}}